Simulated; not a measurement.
{"formula": "C8H11N3O6S", "space_group": "P-1", "property": "relaxed structure and formation energy", "method": {"name": "r²SCAN+rVV10", "program": "dft", "known_error": "On molecular and organic crystals with hydrogen in our tests, none with a Hubbard U, it put 14 formation energies 0.1 eV per atom below their measured enthalpies, and made volumes 5% too small, on average. Its competing phases and elements may have used any of our builds. Put on one zero, their energies agreed within 0.13 meV per atom in nine of ten, but about one magnetic run in fifty ended in another state."}, "notes": ["The hull is built from a list of measured and predicted phases of these elements, in the same method. Most of those were relaxed by a learned potential and then loosely by DFT, which in a few left the potential's cell as it was.", "The formation energy leaves out zero-point energy, which matters with so much hydrogen, and in our tests those of compounds rich in N–H bonds lay 0.06 to 0.19 eV per atom below their measured enthalpies.", "The cohesive energy is relative to free atoms, and not to free molecules.", "An organic compound can lie far above the hull and still keep, since its bonds change only over high barriers.", "The groups are judged by their atoms' distances, and leave out bonds to metals.", "A label such as C1 counts that element's sites, in the structure's order.", "The formation energy is relative to graphite, H₂ molecules, O₂ molecules, N₂ molecules and orthorhombic S₈.", "Our list of phases has no other structure of this formula, so none was compared.", "In a crystal of molecules, the gap in r²SCAN+rVV10 was typically 35 to 45% narrower than by G₀W₀ in our tests."], "structure": {"cell": {"a": 7.324, "b": 8.744, "c": 10.075, "alpha": 84.84, "beta": 74.42, "gamma": 62.41}, "sites": [["C", "2i", 0.0237, 0.2705, 0.003], ["C", "2i", 0.189, 0.7042, 0.6016], ["C", "2i", 0.2085, 0.5399, 0.5849], ["C", "2i", 0.2267, 0.7956, 0.4875], ["C", "2i", 0.2626, 0.4685, 0.4518], ["C", "2i", 0.2851, 0.2948, 0.4359], ["C", "2i", 0.2827, 0.724, 0.3552], ["C", "2i", 0.2987, 0.5631, 0.3374], ["H", "2i", 0.0419, 0.1129, 0.8571], ["H", "2i", 0.0563, 0.4011, 0.1441], ["H", "2i", 0.1449, 0.7594, 0.7041], ["H", "2i", 0.2004, 0.3383, 0.6646], ["H", "2i", 0.2158, 0.9217, 0.5011], ["H", "2i", 0.2652, 0.5586, 0.8836], ["H", "2i", 0.2821, 0.1135, 0.8561], ["H", "2i", 0.2737, 0.694, 0.9936], ["H", "2i", 0.2901, 0.2821, 0.0173], ["H", "2i", 0.3419, 0.5077, 0.235], ["H", "2i", 0.3565, 0.1222, 0.2982], ["O", "2i", 0.113, 0.969, 0.195], ["O", "2i", 0.1749, 0.4527, 0.6982], ["O", "2i", 0.2578, 0.2074, 0.5351], ["O", "2i", 0.3364, 0.2424, 0.3064], ["O", "2i", 0.4486, 0.7189, 0.0929], ["O", "2i", 0.4422, 0.9276, 0.2405], ["N", "2i", 0.1222, 0.1608, 0.8947], ["N", "2i", 0.1326, 0.3204, 0.0596], ["N", "2i", 0.187, 0.668, 0.9437], ["S", "2i", 0.3228, 0.8441, 0.2103]], "relaxed_in": "r²SCAN+rVV10", "before_relaxation": {"source": "a measured one from the Crystallography Open Database", "space_group": "P-1", "cell": {"a": 7.407, "b": 8.7, "c": 10.252, "alpha": 87.21, "beta": 74.52, "gamma": 66.28}, "sites": [["C", "2i", 0.0228, 0.2685, 0.0034], ["C", "2i", 0.1892, 0.7183, 0.5916], ["C", "2i", 0.2091, 0.5536, 0.5758], ["C", "2i", 0.2316, 0.8043, 0.4803], ["C", "2i", 0.2713, 0.4761, 0.4455], ["C", "2i", 0.2943, 0.3002, 0.4296], ["C", "2i", 0.2936, 0.7276, 0.3501], ["C", "2i", 0.3123, 0.5654, 0.3335], ["H", "2i", 0.041, 0.127, 0.864], ["H", "2i", 0.075, 0.379, 0.134], ["H", "2i", 0.149, 0.771, 0.68], ["H", "2i", 0.194, 0.375, 0.658], ["H", "2i", 0.218, 0.917, 0.493], ["H", "2i", 0.234, 0.602, 0.877], ["H", "2i", 0.237, 0.129, 0.857], ["H", "2i", 0.251, 0.708, 0.977], ["H", "2i", 0.262, 0.284, 0.022], ["H", "2i", 0.351, 0.512, 0.247], ["H", "2i", 0.379, 0.142, 0.288], ["O", "2i", 0.1389, 0.9598, 0.1971], ["O", "2i", 0.1677, 0.473, 0.6892], ["O", "2i", 0.2601, 0.2181, 0.5246], ["O", "2i", 0.3556, 0.2435, 0.3019], ["O", "2i", 0.4506, 0.7199, 0.0919], ["O", "2i", 0.4595, 0.9274, 0.2357], ["N", "2i", 0.1105, 0.1664, 0.8934], ["N", "2i", 0.1318, 0.3205, 0.0582], ["N", "2i", 0.1772, 0.6794, 0.9409], ["S", "2i", 0.3376, 0.8425, 0.2076]]}}, "values": {"formation_energy_eV_per_atom": -0.553, "energy_above_hull_meV_per_atom": 138, "cohesive_energy_eV_per_atom": 4.76, "band_gap_eV": 3.38, "gap_is_direct": true, "least_direct_gap_eV": 3.38, "density_g_per_cm3": 1.67, "volume_Å3_per_atom": 9.49, "magnetic_order": "none", "covalent_groups_of_non_metals_per_formula_unit": {"CH6N3": 1, "C7H5O6S": 1}, "dimensions_of_bonding": 0, "is_polar": false, "nearest_neighbours_Å": {"H–O": 1.0, "H–N": 1.01, "C–H": 1.08, "C–O": 1.23, "C–N": 1.33, "C–C": 1.38, "O–S": 1.46}, "neighbours": {"C1": "3 N (2 at 1.33 and 1 at 1.34 Å)", "C2, C4 and C8": "1 H at 1.08 to 1.09 Å and 2 C at 1.38 to 1.40 Å (C–C–C 120°)", "C3": "1 O at 1.35 Å and 2 C at 1.40 and 1.41 Å", "C5": "3 C (1 at 1.40, 1 at 1.41 and 1 at 1.47 Å)", "C6": "2 O at 1.23 and 1.32 Å (124° apart) and 1 C at 1.47 Å", "C7": "2 C at 1.38 and 1.40 Å (121° apart) and 1 S at 1.76 Å", "H1, H2, H7, H8 and H9": "1 N at 1.01 to 1.02 Å, facing 1 O at 1.79 to 1.99 Å (N–H···O 160 to 175°)", "H3, H5 and H10": "1 C at 1.08 to 1.09 Å", "H4 and H11": "1 O at 1.00 Å, facing 1 O at 1.62 to 1.65 Å (O–H···O 149 to 162°)", "H6": "1 N at 1.01 Å, facing 1 O at 2.41 Å (N–H···O 132°)", "O1, O5 and O6": "1 S at 1.46 to 1.47 Å", "O2 and O4": "1 H at 1.00 Å and 1 C at 1.32 to 1.35 Å", "O3": "1 C at 1.23 Å", "N1, N2 and N3": "2 H at 1.01 to 1.02 Å (117 to 120° apart) and 1 C at 1.33 to 1.34 Å", "S": "3 O (1 at 1.46 and 2 at 1.47 Å) and 1 C at 1.76 Å"}, "lowest_mixture_of_other_formulas": [{"formula": "(NH4)2SO4", "space_group": "Pna2_1", "share_of_atoms": 0.517, "formation_energy_eV_per_atom": -0.92, "structure_is_from": "the Materials Project"}, {"formula": "C", "share_of_atoms": 0.241}, {"formula": "NH4HCO3", "space_group": "Pccn", "share_of_atoms": 0.172, "formation_energy_eV_per_atom": -0.965, "structure_is_from": "the Materials Project"}, {"formula": "C3H3O3N3", "space_group": "C2/c", "share_of_atoms": 0.069, "formation_energy_eV_per_atom": -0.711, "structure_is_from": "the Materials Project"}], "energy_above_that_mixture_meV_per_atom": 138}, "measured": ["Measured at 298 K: a = 7.407 Å, b = 8.700 Å, c = 10.252 Å, α = 87.21°, β = 74.52° and γ = 66.28° (Zhang et al., Acta Crystallographica E, 2004; COD 2203269). The relaxed volume is 5.4% smaller. In the measured cell, the relaxed fractional coordinates put every atom but H within 0.19 Å of its measured place, and every H within 0.37 Å. A measured place of H is often rough, above all where it was found with X-rays, which hardly see H and put it too near the atom that it is bonded to."], "notes_on_the_results": {"notes": ["DFT reaches this structure both by itself and after a learned potential has taken the relaxation's first steps. No distortion of lower symmetry was looked for, except any that an order of spins or orbitals brings, so the crystal may be unstable against one.", "Its volume ends 5% smaller than in the measured structure from which it began. The calculation leaves out thermal and zero-point expansion.", "The strongest bonds, judged by their lengths, form separate C₇H₅O₆S and CH₆N₃ groups, and the shortest contact between those is H–O at 1.62 Å. That joins two of one kind of part, and not parts of different kinds. Between atoms other than H it is O–O at 2.59 Å.", "No moments survive from a start with parallel spins.", "The band gap is direct, at Γ. The conduction bands are as low at the zone-boundary point k = (0, 0, 0.5), to within 0.01 eV. Here k is in the reciprocal axes of the conventional cell."]}, "run_times": {"relaxation_and_ground_state": ["The learned potential PET-MAD, first guess at the structure, which DFT may not use (58 atoms): 35 s on 4 vCPUs (Intel Xeon).", "r²SCAN+rVV10 single point, 2 runs (58 atoms, 18 k-points, spin-polarised): 13 to 15 s each on 16 vCPUs (AMD EPYC).", "r²SCAN+rVV10 relaxation, 4 runs (58 atoms): from 12 s (18 k-points, 2 steps) to 44 s (18 k-points, 17 steps) on 16 vCPUs (AMD EPYC), summing to 1.8 min.", "r²SCAN+rVV10 single point with band energies, 2 runs (58 atoms, 18 k-points): 7 s (bands at 14 k-points) and 20 s (bands at 93 k-points) on 16 vCPUs (AMD EPYC).", "Together these used 45 vCPU-minutes."]}}